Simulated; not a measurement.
{"formula": "Tl2TeI6", "space_group": "P2_1/c", "property": "a calculation that gave no result", "of": "the gap in a hybrid that is tuned to an exact condition in this crystal", "method": {"name": "an optimally tuned hybrid, starting from the crystal as relaxed in r²SCAN+rVV10", "program": "Our DFT code; Quantum ESPRESSO 7.5 and the patched development version 8.0dev_s227 for the tuning; Wannier90 4.0.3", "in_general": "It is a PBE-based variant of Wing et al.'s hybrid (arXiv:2012.03278). Exact exchange has a share 1/ε∞ at long range. At short range it is tuned until removing an electron from a valence Wannier function costs its level's depth. Elements beyond Ni bring spin–orbit coupling. On 16 simple solids' measured cells, ours missed measured gaps by 0.13 eV on average, 0.4 at worst, allowing for omitted zero-point motion. Quantum ESPRESSO gives the energies, Wannier90 the function, pydefect the images' term and our DFT code the bands. Our own scripts find the share and the function's level and spread, and take spin–orbit coupling and off-mesh edges from a simpler hybrid."}, "notes": ["Its times may leave out other runs that it had begun."], "structure": {"cell": {"a": 7.682, "b": 8.34, "c": 13.541, "beta": 123.75}, "sites": [["Tl", "4e", 0.2903, 0.096, 0.753], ["Te", "2a", 0, 0, 0], ["I", "4e", 0.1619, 0.0061, 0.2553], ["I", "4e", 0.2266, 0.6947, 0.0394], ["I", "4e", 0.3616, 0.1917, 0.0443]], "relaxed_in": "r²SCAN+rVV10", "starting_structure": "a measured one from the Crystallography Open Database"}, "notes_on_the_results": {"notes": ["The Wannier function is too spread out for the tuning's supercell."]}, "run_times": {"this_calculation": ["Our DFT code, r²SCAN DFPT permittivity and Born charges with their ground state (18 atoms, 24 k-points, further k-points of its own for the field's response): 72 s on 16 vCPUs (Intel Xeon)."]}}